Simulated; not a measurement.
{"step": "SiCl3I* → SiCl2I* + Cl*", "face": "C54-TiSi₂(111)", "about": "Part of a network of reactions for the thermal atomic layer deposition of TiSi2 on itself. The slab was cut from the crystal at rev-vdW-DF2's lattice (a = 4.805, b = 8.267, c = 8.541 Å), and is 6.9 Å thick, with its lowest 42% of atoms held and Si outermost. In rev-vdW-DF2 it had the lowest surface energy of 26 endings of 9 low-index faces that aren't polar, each in its smallest cell, at chemical potentials midway between those of the film's equilibria with its two neighbouring solids. In rev-vdW-DF2's tests of this slab with Cl, CO and an adatom, a finer k-mesh than the energies' moved an energy of adsorption by up to 0.01 eV (1.1%), a wider cell (where the site was the same) by 0.006 eV (0.5%), and more held layers by 0.04 eV (3.5%), where the percentages are of those energies' mean size. The film is taken to be this form of the crystal, though it may grow in another, or be amorphous.", "method": "Plane-wave PAW DFT in our DFT code. rev-vdW-DF2 made the structures and vibrations, from starts that learned potentials proposed, and r²SCAN+rVV10, optB88-vdW and RPBE are single points on those structures. optB88-vdW is close kin to rev-vdW-DF2, so their agreement shows little, and RPBE has no dispersion, so it binds large fragments too weakly. A star marks what is adsorbed. Each fragment is alone in its cell on a clean face, where a film that grows is crowded and rough. Energies are electronic, with no zero-point energy unless they say so. The slab is Ti24Si48, with its lowest 30 atoms held, in a cell of 1.36 nm² by 25 Å, with a dipole correction. Its k-mesh is 2×2 shifted for structures and 3×3 for energies, which are extrapolated from a Gaussian smearing of 0.2 eV. Each energy had a search for lower electronic states. rev-vdW-DF2's also tested for a magnet, and the other methods have spin only where it found one. Wavenumbers are with the slab held still, so by the reduced mass the stretch of a bond to one of its atoms is too low, by up to about half where that atom is much the lighter. Reactants and products are each at their lowest found, and apart, from runs that aren't among those timed here. For a metal complex that any cycle doses, a whole silane, H2, O2, O3 and N2O, that is only among the forms in which it lands from the gas. Free molecules and solids were relaxed in rev-vdW-DF2 too, in cells and meshes of their own, and each method has one cutoff for them and the slab. Atoms count as bonded within 1.22 times the sum of their covalent radii plus 0.1 Å, and hollows of different stacking aren't told apart.", "search": "The learned potential PET-MAD began 18 scans and 40 guesses with the bonds half made, and refined the lowest, which it also tried at 24 other places. Another learned potential climbed from 32 copies of the lowest tops. DFT tried 3 of the lowest paths, and a lower one may exist. Moves between sites and conformers are taken to be faster than the step. One calculator jumped between all these structures, which is the likely cause of any warning on its trajectory's energy.", "known_errors": ["Against 15 barriers of small molecules on Ru, Rh, Ir and NiAl, derived from measurements (three are those of functionals that match molecular beams, one of them RPBE), the mean absolute error was 0.41 eV (46% of the mean size) in rev-vdW-DF2, 0.50 (55%) in r²SCAN+rVV10, 0.35 (39%) in optB88-vdW and 0.16 (18%) in RPBE. On average rev-vdW-DF2 put the 7 from the gas 0.56 eV (77%) too low, the 5 splittings on the surface 0.29 eV (31%) too low and the 3 recombinations 0.28 eV (22%) too high. In rev-vdW-DF2, 29 differences between them of over 0.2 eV (0.87 on average) were 58% off, and 86% had the right sign. So rev-vdW-DF2 missed our pass mark (0.2 eV and 25%, with differences under 50% off and 85% right in sign). RPBE met it. Trends between faces are barely tested. No measured case had a halogen, a precursor or a large ligand, or was on Mo or a silicide.", "A random 162 steps were searched again on PET-MAD alone, about three times as hard and from another seed. In rev-vdW-DF2 its top was over 0.1 eV lower (about 14% of a typical barrier) in 24, and that much higher in 11. Only 10 of the lower ones were converged saddles that lead to the products, and those were at most 0.5 eV lower.", "As a test of the program alone, VASP made r²SCAN+rVV10 single points on the same structures for 1099 steps of smaller fragments without spin. Its barriers differed from our DFT code's by a mean 0.004 eV (0.6% of their mean size), and by at most 0.03."], "outcome": "The top is a saddle that was converged on DFT's forces, with a negative curvature along its mode. DFT relaxations from its two sides gave the structures before and after it. Those could stop at 0.05 eV/Å, so either may be a shelf and no true minimum.", "top_above_the_reactants_eV": {"rev-vdW-DF2": 0.49, "r²SCAN+rVV10": 0.62, "optB88-vdW": 0.54, "RPBE": 0.8, "range": "0.31 eV, 51% of their mean size (0.13 eV without RPBE)"}, "top_above_the_free_molecule_eV": {"rev-vdW-DF2": 0.03, "r²SCAN+rVV10": 0.15, "optB88-vdW": -0.04, "RPBE": 1.05, "range": "1.09 eV, 343% of their mean size (0.19 eV without RPBE)", "signs": "differ"}, "reaction_energy_eV": {"rev-vdW-DF2": -0.89, "r²SCAN+rVV10": -0.75, "optB88-vdW": -0.78, "RPBE": -0.44, "range": "0.45 eV, 63% of their mean size (0.14 eV without RPBE)", "signs": "agree"}, "rates": {"about": "By transition-state theory, at kT/h over the highest in free energy of the top and the two sides, with no tunnelling, diffusion or count of equivalent paths. Where two fragments meet, a constant is per site, and is to be multiplied by both coverages. The adsorbate's atoms vibrate harmonically on a rigid slab, with imaginary modes and those under 50 cm⁻¹ raised to that, which understates the entropy of what is loosely bound.", "°C": [200, 300, 400], "forward": {"rev-vdW-DF2_zero_point_change_to_the_top_eV": -0.03, "rev-vdW-DF2_prefactor_over_the_top_at_300_°C_per_s": "2.3e+12", "log10_rate_constant_per_s": {"rev-vdW-DF2": [7.4, 8.3, 8.9], "r²SCAN+rVV10": [6.0, 7.1, 7.9], "optB88-vdW": [6.8, 7.8, 8.5], "RPBE": [4.1, 5.5, 6.6], "range": [3.3, 2.8, 2.3], "range_without_RPBE": [1.4, 1.2, 1.0]}}, "backward": {"rev-vdW-DF2_zero_point_change_to_the_top_eV": 0.01, "rev-vdW-DF2_prefactor_over_the_top_at_300_°C_per_s": "2.3e+12", "log10_rate_constant_per_s": {"rev-vdW-DF2": [-2.4, 0.2, 2.0], "r²SCAN+rVV10": [-2.3, 0.2, 2.0], "optB88-vdW": [-1.7, 0.7, 2.4], "RPBE": [-0.9, 1.4, 3.1], "range": [1.5, 1.2, 1.1], "range_without_RPBE": [0.7, 0.5, 0.4]}}, "from_the_gas": {"about": "Of an ideal gas that is trapped at every collision, and then either leaves or takes this step, on 15 sites a nm².", "collisions_per_site_and_s_at_10_Pa": [5000.0, 4500.0, 4200.0], "log10_chance_per_collision": {"rev-vdW-DF2": [-5.1, -4.8, -4.6], "r²SCAN+rVV10": [-6.4, -5.9, -5.6], "optB88-vdW": [-4.3, -4.2, -4.1], "RPBE": [-16.0, -13.8, -12.3], "range": [11.7, 9.6, 8.2], "range_without_RPBE": [2.1, 1.7, 1.5]}}}, "in_rev-vdW-DF2": {"apart": {"SiCl3I*": "no bond to the slab", "Cl*": "Cl to 1 Si and 1 Ti", "SiCl2I*": "Si to 1 Si and 1 Ti; I to 1 Si"}, "along_the_path": {"before": {"eV_against_the_top_on_the_structures_mesh": -0.44, "parting_Si2–Cl4_Å": 2.05, "bonded": "no bond to the slab"}, "top": {"eV_against_the_top_on_the_structures_mesh": 0.0, "parting_Si2–Cl4_Å": 2.22, "bonded": "Si to 1 Si; Cl to 1 Ti"}, "after": {"eV_against_the_top_on_the_structures_mesh": -0.79, "parting_Si2–Cl4_Å": 3.57, "bonded": "Si to 1 Si; Cl to 1 Si and 1 Ti"}}, "at_the_top": {"bonds_to_the_slab_Å": {"Si2–Si(s)": [2.85], "Cl4–Ti(s)": [2.67]}, "own_bonds_Å": {"Cl1–Si2": 2.08, "Si2–Cl3": 2.08, "Si2–Cl4": 2.22, "Si2–I5": 2.5}, "bader_charge_e": -0.34, "bader_charges_e": {"Cl1": -0.71, "Si2": 2.15, "Cl3": -0.72, "Cl4": -0.7, "I5": -0.36}, "work_function_eV": {"clean": 4.68, "with_it": 5.07}, "d_band_centre_of_the_bonded_atoms_when_clean_eV": 1.13, "largest_move_of_a_slab_atom_Å": 0.13, "wavenumbers_cm-1": "71i 14 22 40 47 63 89 117 143 163 212 236 372 464 505", "structure_Å": "Cl1 0.00 0.00 4.70; Si2 0.34 0.72 2.78; Cl3 2.42 0.59 2.66; Cl4 -0.74 -0.94 1.80; I5 -0.66 3.00 3.00; Si(s) 0.46 1.36 0.01; Ti(s) -0.78 -0.86 -0.87"}}, "notes": ["SiCl3I* is taken as it lands from the gas, with no full bond from its Si to the slab. A form with one may be much lower, and may be the one in which it lands on another face.", "In RPBE the reactant lies above the free molecule at this structure, so that method's rates here mean little."], "run_times": ["a search for a fragment's poses with the learned potential PET-MAD (77 atoms): 489 s on 16 vCPUs (AMD EPYC).", "a search for a step's saddles with the learned potential PET-MAD (77 atoms): 2,452 s on 16 vCPUs (AMD EPYC).", "rev-vdW-DF2 search for a saddle and its ends in our DFT code, with the learned potential PET-MAD choosing the steps, 2 runs (77 atoms): 407 to 513 s each on 16 vCPUs (AMD EPYC).", "rev-vdW-DF2 relaxation of a slab in our DFT code (72 atoms): 25 s on 16 vCPUs (AMD EPYC).", "rev-vdW-DF2 single point on a slab in our DFT code, with a search for lower electronic states, 3 runs (72 to 77 atoms): 14 to 279 s each on 16 vCPUs (AMD EPYC, Intel Xeon).", "r²SCAN+rVV10 single point on a slab in our DFT code, with a search for lower electronic states, 2 runs (72 to 77 atoms): 85 to 145 s each on 16 vCPUs (AMD EPYC).", "optB88-vdW single point on a slab in our DFT code, with a search for lower electronic states, 2 runs (72 to 77 atoms): 27 to 51 s each on 16 vCPUs (AMD EPYC).", "RPBE single point on a slab in our DFT code, with a search for lower electronic states, 2 runs (72 to 77 atoms): 19 to 39 s each on 16 vCPUs (AMD EPYC).", "searches for saddles and their ends with a learned potential, and not DFT (77 atoms): 20 s on one shared H100.", "rev-vdW-DF2 force constants of an adsorbate by finite differences in our DFT code (77 atoms): 602 s on 16 vCPUs (AMD EPYC)."]}